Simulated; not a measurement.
{"formula": "LaZn3As3", "space_group": "Pnma", "property": "point defect", "of": {"defect": "O on As's site", "site": ["As", "4c", 0.4139, 0.25, 0.382]}, "method": {"name": "r²SCAN supercell at one k-point, searched from several starting structures in PBEsol, corrected for its size, and set against HSE06's band edges", "program": "VASP 6.6.1, with our DFT code for the band edges and the permittivity, and pydefect 0.10.1 for the correction"}, "notes": ["Charges from +1 to −3 were calculated, in a supercell of 84 atoms whose images lie 11.6 Å apart. There, at one mean-value k-point, away from Γ, VASP relaxed 21 defect structures with PBEsol, and then, with r²SCAN, the best at each charge that the defect held. A relaxation stops, often at its first step in the second functional, once it is predicted to gain under 4 meV more in the first or 8 meV in the second, and that gain is counted. One that runs out of steps may have up to 50 meV left. The size correction (after Kumagai and Oba) uses a static permittivity of 23 to 32 by axis, from our DFT code's perturbation theory with r²SCAN. That functional gives this crystal a direct gap of only 0.50 eV, so the permittivity is a rough one, from a coarse k-mesh that avoids the points of high symmetry. Of three sites it is on the one that is lowest at a charge of +1, by 1.06 and 1.23 eV in PBEsol. Its other charges were started only there, and on another site its levels may differ.", "O₂ is taken as no richer than at 1000 K and 1 bar, and all else is at 0 K.", "Only the nearest neighbours are listed, so longer bonds may be left out."], "caution": "Some of these results are doubtful; see the notes after them.", "values": {"host_band_gap_eV": 0.44, "stable_charges": [1, 0], "transition_levels": [{"charges": "+1/0", "above_valence_band_eV": 0.44, "below_conduction_band_eV": 0.01, "kind": "shallow donor"}], "formation_energy_with_fermi_level_at_valence_band_top_eV": {"+1": 1.56, "0": 2.0, "-1": 2.5}, "formation_energy_with_fermi_level_in_mid_gap_eV": 1.78, "growth_for_these_energies": {"favours_the_defect": "most", "chemical_potentials_from_elements_at_0_K_eV": {"O": -4.41, "As": -0.54}, "in_equilibrium_with": ["solid Zn₃As₂ from the Materials Project", "solid LaZn₁₃ from the Materials Project", "solid LaZnAsO from the Materials Project"]}}, "structure": {"cell": {"a": 12.613, "b": 4.1, "c": 11.563}, "sites": [["La", "4c", 0.1622, 0.25, 0.0602], ["Zn", "4c", 0.0511, 0.25, 0.7655], ["Zn", "4c", 0.2211, 0.25, 0.3485], ["Zn", "4c", 0.4339, 0.25, 0.9643], ["As", "4c", 0.138, 0.25, 0.5664], ["As", "4c", 0.3543, 0.25, 0.7634], ["As", "4c", 0.4139, 0.25, 0.382]], "relaxed_in": "r²SCAN", "starting_structure": "a measured one from the Crystallography Open Database"}, "ground_state": {"method": "r²SCAN", "program": "our DFT code", "energy_above_hull_meV_per_atom": 0, "magnetic_order": "none"}, "notes_on_the_results": {"notes": ["Aligned by the mean electrostatic potential, HSE06's valence-band top lies 0.08 eV below r²SCAN's, and its conduction-band bottom 0.02 eV above r²SCAN's, whose gap is 0.35 eV with the supercell's settings. Unless it is said below, a deep level stays put while those edges move, so its depth changes by that edge's shift.", "The level (+1/0) is shallow: no deeper state of its electron was found by a search that began in PBEsol, and a hydrogen-like model with a calculated band mass of 0.35 free-electron masses binds it by under 0.01 eV. No negative state was found to be stable in the gap (though the crossing (+1/−1) lies only 0.03 eV inside the conduction band).", "At a charge of +1, it has 1 Zn at 1.97 Å and 2 La at 2.28 Å, where As had 3 Zn at 2.46 to 2.49 Å and 3 La at 3.06 to 3.20 Å (of which 1 La is now 4.06 Å away and 2 Zn are now 3.70 Å away), and lies 1.0 Å off the site.", "At a charge of −1 it or the atoms near it can rearrange, but the best such structure that was found misses being stable by 0.06 eV where it comes nearest: it has 3 La at 2.29 to 2.35 Å and 1 Zn at 2.35 Å, where As had 3 Zn at 2.46 to 2.49 Å and 3 La at 3.06 to 3.20 Å (of which 2 Zn are now 3.46 to 3.56 Å away), and lies 1.1 Å off the site, and one Zn atom has moved 1.4 Å towards the defect's site.", "Much of the conduction-band bottom lies on La, whose 4f levels r²SCAN misplaces, so the defect's levels are less sure than usual.", "With the Fermi level at the valence-band top, the formation energy is 3.22 eV at a charge of −2 and 3.98 eV at −3. By these runs those charges are never stable, and in a larger cell the defect may not keep them.", "Another form of this crystal is 3 meV per atom lower, so this one may be unstable to a distortion that this supercell can't hold.", "The remaining notes are on the crystal's structure and ground state.", "In r²SCAN, a gap as narrow as this crystal's is often half the real one, or less."], "on_the_method": {"known_error": "Twenty donors' levels were 0.15 eV from measured ones on average, but the seven deeper than 0.1 eV were 0.4 off and the worst 1.4; formation energies were 0.5 eV off for Schottky and Frenkel pairs, nearly all in halides, and a like calculation of neutral oxygen vacancies was 0.8 eV off."}}, "run_times": {"this_property": ["Our DFT code, r²SCAN single point (28 atoms, 20 k-points): 16 s on 4 vCPUs (Intel Xeon 6975P-C).", "Our DFT code, HSE06 single point with band energies (28 atoms, 24 k-points, bands at 1 k-point): 7.1 min on 32 vCPUs (Intel Xeon).", "Our DFT code, r²SCAN single point with band energies (28 atoms, 32 k-points, bands at 4 k-points): 42 s on 4 vCPUs (Intel Xeon).", "Our DFT code, r²SCAN DFPT permittivity and Born charges with their ground state (28 atoms, 12 k-points): 12 min on 16 vCPUs (Intel Xeon).", "Our DFT code, r²SCAN DFPT Γ-point phonons with their ground state (28 atoms, 12 k-points): 39 min on 16 vCPUs (Intel Xeon).", "pydefect, finite-size charge corrections, 22 runs: 2 to 3 s each on 4 vCPUs, summing to 51 s.", "Its runs, timed or not, include those on the perfect crystal, and any on an element, but not those behind its hull of competing phases."]}}